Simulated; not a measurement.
{"fragment": "HCOOH", "formula": "CH2O2", "covered_by": "hfac*, 3 in the cell, or 1.6 a nm²", "abbreviations": {"hfac": "hexafluoroacetylacetonate, C5HO2F6"}, "face": "Ir(211)", "about": "Part of a network of reactions for the thermal atomic layer deposition of Ir on itself. The slab was cut from the crystal at rev-vdW-DF2's lattice (a = 3.859 Å), and is 8.5 Å thick, with its lowest 50% of atoms held. It has (111) terraces three atoms wide, between (100) steps. In rev-vdW-DF2's tests of this slab with Cl, CO and an adatom, a finer k-mesh than the energies' moved an energy of adsorption by up to 0.008 eV (0.4%), a wider cell (where the site was the same) by 0.009 eV (0.5%), and more held layers by 0.02 eV (1.2%), where the percentages are of those energies' mean size.", "method": "Plane-wave PAW DFT in our DFT code. rev-vdW-DF2 made the structures and vibrations, from starts that learned potentials proposed, and r²SCAN+rVV10, optB88-vdW and RPBE are single points on those structures. optB88-vdW is close kin to rev-vdW-DF2, so their agreement shows little. RPBE has no dispersion, so it binds large fragments too weakly, to the slab and to each other. A star marks what is adsorbed. Energies are electronic, with no zero-point energy unless they say so. PET-MAD ran with D3 dispersion. The slab is Ir120, with its lowest 60 atoms held, in a cell of 1.82 nm² by 27.5 Å, with a dipole correction. Its k-mesh is 2×2 shifted for structures and 2×2 shifted for energies, which are extrapolated from a Gaussian smearing of 0.2 eV. Each energy had a search for lower electronic states. rev-vdW-DF2's also tested for a magnet, and the other methods have spin only where it found one. In a bond or a structure the slab's atoms are marked (s) and the layer's (l), and z is from the slab's highest atom under the layer alone. Atoms count as bonded within 1.22 times the sum of their covalent radii plus 0.1 Å, and hollows of different stacking aren't told apart. Wavenumbers are with the slab held still, so by the reduced mass the stretch of a bond to one of its atoms is too low, by up to about half where that atom is much the lighter. The layer is held still too, so the stretch of a heavy atom's bond to one of its light atoms can be several times too low. The layer's copies are spectators, and whatever the equation names is added to them. Every structure has that same count, which stay whole on the slab but are arranged anew, and its energy is taken against the layer alone, as its own search arranged it, which needn't be the lowest way. What is added can squeeze the spectators into the rest of a small cell, which can cost more than on a wide face at this coverage. Only a metal atom that is added, bare or in a complex, may bond to spectators, and not if one of its ligands is their like. Any other bond to one counts as another species, and so as another step. Whether such a layer would form, or last at a process's temperature, isn't tested here.", "the_layer_alone_in_rev-vdW-DF2": {"copies_by_their_bonds": {"C to 1 Ir (×2); O to 1 Ir (×2)": 2, "C to 1 Ir (×2); O to 1 Ir": 1}}, "known_errors": ["Against 9 binding energies of H, O and small molecules on Ru, Rh and Ir, derived from measurements, the mean absolute error was 0.33 eV (29% of the mean size) in rev-vdW-DF2, 0.49 (43%) in r²SCAN+rVV10, 0.33 (29%) in optB88-vdW and 0.29 (25%) in RPBE. In rev-vdW-DF2, all of them were too strong. RPBE's error is mostly that of NH₃ and two alkanes, which it binds too weakly or not at all. In rev-vdW-DF2, 7 differences between them of over 0.2 eV (0.61 on average) were 25% off, and 100% had the right sign. So rev-vdW-DF2 missed our pass mark (0.2 eV and 25%, with differences under 50% off and 85% right in sign). Trends between faces are barely tested. No measured case had a halogen, a precursor or a large ligand, or was on Mo or a compound.", "That check is of clean faces. Among spectators only two values were checked, water's binding among O on Ru and CO's barrier to burning among O on Rh (with 0.44 of a layer, against the measured 0.5), and the mean absolute error was 0.18 eV (20% of the mean size) in rev-vdW-DF2, 0.33 (37%) in r²SCAN+rVV10, 0.18 (21%) in optB88-vdW and 0.27 (30%) in RPBE. These are too few for a pass.", "A lower arrangement may exist. A fragment that is no step's reactant has seldom had such a start.", "Of 161 random states and tops on covered faces, a search twice as long from another seed found one lower by over 0.1 eV for 29 (18%), by 1.12 eV at most, and only a higher one for 25. It found one for 1 of the 2 that had none.", "In 14 random cases with no spin in the narrower cells, VASP's r²SCAN+rVV10 gave the saddles' heights over their two ends within 0.008 eV of this program's on average (1.0% of their mean size), and 0.04 eV at worst."], "search": "The learned potential PET-MAD relaxed 66 starts, and then 32 changes to the lowest. Some were set aside, as it broke up (4 starts); a spectator broke up (2 starts); it left the surface (1 start). Another learned potential relaxed the lowest again. DFT relaxed 5 of the proposed structures. The given state is from one that was taken from the path of a step.", "reaction": "HCOOH(g) → HCOOH*", "its_energy_eV": {"covered": {"rev-vdW-DF2": -1.45, "r²SCAN+rVV10": -1.71, "optB88-vdW": -1.45, "RPBE": -0.65, "range": "1.06 eV, 81% of their mean size (0.26 eV without RPBE)", "signs": "agree"}, "clean": {"rev-vdW-DF2": -1.11, "r²SCAN+rVV10": -1.35, "optB88-vdW": -1.12, "RPBE": -0.47}}, "rise_from_the_clean_face_eV": {"rev-vdW-DF2": -0.34, "r²SCAN+rVV10": -0.36, "optB88-vdW": -0.32, "RPBE": -0.18, "range": "0.18 eV, 60% of their mean size (0.04 eV without RPBE)", "signs": "agree"}, "in_rev-vdW-DF2": {"bonded": "O to 1 Ir", "bonded_on_the_clean_face": "O to 1 Ir", "bonds_to_the_slab_Å": {"O1–Ir(s)": [2.12]}, "own_bonds_Å": {"O1–C2": 1.24, "C2–H3": 1.1, "C2–O4": 1.3, "O4–H5": 1.02}, "bader_charge_e": 0.06, "bader_charges_e": {"O1": -1.08, "C2": 1.56, "H3": 0.13, "O4": -1.11, "H5": 0.55}, "work_function_eV": {"the_layer_alone": 5.92, "with_it": 5.61}, "wavenumbers_cm-1": "50 66 105 158 297 313 665 733 971 1145 1306 1341 1573 2879 3049", "to_the_nearest_spectators_Å": ["C2–O(l) 3.10", "O4–F(l) 3.30", "O4–F(l) 4.69"], "structure_Å": "O1 0.00 0.00 2.04; C2 1.11 -0.05 2.60; H3 1.15 -0.18 3.69; O4 2.27 0.05 2.03; H5 2.18 0.15 1.02; Ir(s) -0.25 0.13 -0.06; O(l) 0.67 -3.03 1.85; F(l) 4.57 -1.38 3.92; F(l) 3.23 4.49 3.19"}, "notes": ["Some of the clean face's values are from a cell of another width."], "run_times": ["a search for a fragment's layers with the learned potential PET-MAD (218 atoms): 7,757 s on 16 vCPUs (AMD EPYC).", "anneals by molecular dynamics, and relaxations with a learned potential, and not DFT (162 atoms): 133 s on one shared H100.", "relaxations with a learned potential, and not DFT, 2 runs (162 to 167 atoms): 2 s each on one shared H100.", "rev-vdW-DF2 relaxation of a slab in our DFT code, 9 runs (162 to 167 atoms): 438 to 1,051 s each on 16 vCPUs (AMD EPYC, Intel Xeon).", "rev-vdW-DF2 single point on a slab in our DFT code, with a search for lower electronic states, 4 runs (162 to 167 atoms): 148 to 1,180 s each on 16 vCPUs (AMD EPYC, Intel Xeon).", "a search for a fragment's poses with the learned potential PET-MAD (125 atoms): 1,403 s on 16 vCPUs (Intel Xeon).", "a search for a fragment's poses among spectators with the learned potential PET-MAD (167 atoms): 1,194 s on 16 vCPUs (AMD EPYC).", "r²SCAN+rVV10 single point on a slab in our DFT code, with a search for lower electronic states, 2 runs (162 to 167 atoms): 319 to 550 s each on 16 vCPUs (AMD EPYC, Intel Xeon).", "optB88-vdW single point on a slab in our DFT code, with a search for lower electronic states, 2 runs (162 to 167 atoms): 113 to 386 s each on 16 vCPUs (AMD EPYC, Intel Xeon).", "RPBE single point on a slab in our DFT code, with a search for lower electronic states, 2 runs (162 to 167 atoms): 130 to 349 s each on 16 vCPUs (AMD EPYC, Intel Xeon).", "rev-vdW-DF2 force constants of an adsorbate by finite differences in our DFT code (167 atoms): 2,375 s on 16 vCPUs (Intel Xeon)."]}